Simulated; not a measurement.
{"formula": "Tm6TeO12", "space_group": "R-3", "property": "refractive index and optical absorption", "method": {"name": "r²SCAN by independent particles, moved to HSE06's gap, without excitons, local fields, phonons or spin–orbit coupling", "program": "our DFT code", "known_error": "We have no test with 4f electrons held in the core, and in our tests on 54 other crystals with direct gaps over 1.2 eV, it missed the refractive index measured below the gap by 3% on average."}, "notes": ["The 4f electrons of Tm are held in the core, so every transition from or to them is missing, and the real crystal can absorb light below these onsets.", "The remaining notes are on the crystal's structure and ground state.", "Tm is calculated as trivalent, with its 4f electrons held in the core, so their moment and levels are left out. Its PAW file is pslibrary's, regenerated with an added f projector that was set by agreement with VASP.", "Tm's empty 4f level may really lie below the conduction band, and narrow the gap.", "The gap in r²SCAN is usually too narrow, unless a real 4f level lies inside it.", "The ground state's values with spin–orbit coupling are our DFT code's without it, plus the changes that VASP finds in r²SCAN, since our DFT code can't add it with our PAW files that hold 4f electrons in the core."], "values": {"refractive_index_at_long_wavelengths": 1.91, "electronic_permittivity": 3.63, "refractive_index_at_589_nm": 1.93, "refractive_index_at_589_nm_by_polarisation": {"across c": 1.94, "along c": 1.92}, "birefringence_at_long_wavelengths": 0.024, "birefringence_at_589_nm": 0.025, "abbe_number": 49, "onset_of_direct_absorption_at_1_per_μm_eV": 4.89, "onset_above_band_gap_eV": 0.17, "onset_of_direct_absorption_at_10_per_μm_eV": 6.14, "direct_absorption_at_589_nm_per_μm": 0, "efficiency_of_an_ideal_solar_cell_0.5_μm_thick_by_direct_absorption_percent": 0.0}, "structure": {"cell": {"a": 9.622, "c": 9.148}, "sites": [["Tm", "18f", 0.0401, 0.2528, 0.6428], ["Te", "3a", 0, 0, 0], ["O", "18f", 0.0311, 0.2227, 0.3999], ["O", "18f", 0.0392, 0.1871, 0.8873]], "relaxed_in": "r²SCAN", "starting_structure": "a calculated one from the Open Quantum Materials Database"}, "ground_state": {"method": "r²SCAN", "program": "our DFT code", "energy_above_hull_meV_per_atom": 0, "magnetic_order_without_4f_moments": "none"}, "notes_on_the_results": {"notes": ["Every transition is moved up by 1.07 eV, which makes the least direct gap 4.89 eV, as in HSE06. The band gap in HSE06 is 4.73 eV, and without phonons nothing is absorbed between the two.", "The transition across r²SCAN's least direct gap, at Γ, is allowed: its Kane energy 2|p|²/m is 1.90 eV, as a mean over polarisations (0.90 across c and 3.9 along c). That is summed over the 3 transitions within about 0.03 eV of the lowest.", "Up to 12 eV, the mean ε₂, smoothed by 0.1 eV, has a peak of 6.3 at 10.7 eV.", "The onsets share the error of HSE06's gap. In our tests on crystals other than halides to which it gave 4 to 6 eV, HSE06 missed 14 measured band gaps by 0.4 eV on average, nearly always too narrow, and 28 edges of absorption by as much, either way."]}, "run_times": {"this_property": ["Our DFT code, HSE06 single point with band energies (19 atoms, 3×3×3 k-mesh, bands at 4 k-points): 2.3 min on 16 vCPUs (Intel Xeon).", "Our DFT code, r²SCAN single point with independent-particle optics (19 atoms, 81 k-points, 162 bands, k·p interpolation between the k-points): 1.7 min on 4 vCPUs (Intel Xeon).", "Our DFT code, r²SCAN single point with independent-particle optics (19 atoms, 81 k-points, 1 k-point for the optics, 62 empty bands): 30 s on 4 vCPUs (Intel Xeon).", "Together these used 45 vCPU-minutes."]}}